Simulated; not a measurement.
{"formula": "VPd3", "space_group": "Pm-3m", "property": "pair of antisites", "of": {"defect": "Pd and V on each other's sites", "charge": 0}, "method": {"name": "r²SCAN supercell, relaxed in a fixed cell", "program": "dft", "known_error": "It wasn't checked against measurement; in our tests larger cells changed it by up to 0.52 eV, and may change it by more where the two atoms aren't neighbours or leave their sites."}, "notes": ["Two nearby atoms of unlike elements, from among Pd and V, were exchanged in an antiferromagnetic supercell of 48 atoms that repeats every 9.5 Å, and all atoms were relaxed in the fixed cell.", "The remaining notes are on the crystal's structure and ground state.", "r²SCAN can give a metal moments that are too large, or that the real one lacks, and can choose the wrong order."], "values": {"energy_to_exchange_two_nearby_atoms_eV": 0.28}, "structure": {"cell": {"a": 3.877}, "sites": [["V", "1a", 0, 0, 0], ["Pd", "3c", 0, 0.5, 0.5]], "relaxed_in": "r²SCAN", "starting_structure": "a calculated one from the Materials Project"}, "ground_state": {"method": "r²SCAN", "program": "dft", "energy_above_hull_meV_per_atom": 0, "magnetic_order": "antiferromagnetic"}, "notes_on_the_results": {"notes": ["The pair is Pd–V (2.74 Å), whose exchange takes 0.28 eV.", "The mean distance to the atoms that were nearest to each site goes from 2.74 to 2.72 Å with V on Pd's site (9 Pd and 3 V, which end at 2.58 to 2.91 Å) and from 2.74 to 2.77 Å with Pd on V's site (1 V and 11 Pd, which end at 2.58 to 2.86 Å).", "The exchanged atoms' moments: V −1.5 μB, against −1.9 on its own site. Each is counted in a sphere whose size follows the atom's shortest bond, so part of a change can come from that. It has a net moment of 0.91 μB.", "A learned potential (PET-OMat) gave DFT its first guess, and found no other low minimum by pushing the atoms around this pair, leaving aside any in which it goes back."]}, "run_times": {"this_property": ["The learned potential PET-OMat, relaxations of a supercell with an antisite pair (48 atoms, 1 defect position): 16 s on 16 vCPUs (AMD EPYC).", "r²SCAN relaxation in a fixed cell, 2 runs (48 atoms, 3×3×3 k-mesh, spin-polarised, 4 steps): 3.5 to 4.7 min each on 16 vCPUs (AMD EPYC).", "r²SCAN single point, 4 runs (48 atoms, spin-polarised): from 2.2 min (3×3×3 k-mesh) to 15 min (6×6×6 k-mesh) on 16 vCPUs (AMD EPYC), summing to 24 min.", "r²SCAN single point, 2 runs (8 atoms, spin-polarised): 12 s (162 k-points) and 3.4 min (1,296 k-points) on 4 vCPUs (Intel Xeon 6975P-C).", "Together these used 8.8 vCPU-hours.", "Its runs, timed or not, include those on the perfect crystal."]}}